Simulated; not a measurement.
{"formula": "Bi2NiSnO6", "space_group": "P2_1/c", "property": "magnetic ordering temperature, exchange couplings and magnons", "method": {"name": "r²SCAN+U (U = 2.4 eV on Ni) fit to collinear orders' energies, with a classical Monte Carlo", "program": "The DFT code and UppASD 6.0.2", "known_error": "On oxides and fluorides with a U it was mostly too low, and came within a quarter of the measured ordering temperature for 7 of 9 in our first test but only 1 of 11 in a second, where it gave 0.1 to 2 times the measured one, and it was far too high for a ferromagnetic iodide."}, "notes": ["These values belong to the calculated collinear order, which may well not be the real one, and another order would have others.", "The couplings are from the energies of collinear orders, with the relaxed crystal held. 17 runs were made, in cells of up to 40 atoms. The k-meshes have 18 to 36 points.", "The magnons are from linear spin-wave theory without anisotropy.", "The Curie–Weiss temperature is much rougher than an ordering temperature, and can have the wrong sign where couplings compete.", "A coupling's neighbours are the number of such pairs that an atom of its first site has, on average.", "With the same couplings, quantum spins S would have mean-field and Curie–Weiss temperatures (S + 1)/S times as large as these classical ones.", "With a U the couplings and magnons may still be too strong. Classical spins order too low, which can hide that in the temperature.", "The values leave out spin–orbit coupling.", "The remaining notes are on the crystal's structure and ground state.", "In our tests on oxides of divalent Mn or Ni, the gap in r²SCAN with a U was mostly too narrow, by up to 1.8 eV.", "With spin–orbit coupling a gap in r²SCAN+U is usually too narrow, so it needn't be nearer the real one than the gap without.", "r²SCAN+U can choose the wrong magnetic order, or give one to a crystal that really has none."], "caution": "Some of these results are doubtful; see the notes after them.", "values": {"neel_temperature_K": 4.3, "mean_field_temperature_K": 8.4, "curie_weiss_temperature_K": -21, "model_keeps_the_order": true, "magnon_bandwidth_meV": 3.8, "fastest_magnon_speed_km_per_s": 2.3, "slowest_magnon_speed_km_per_s": 0.45, "mean_spins_with_what_they_induce_μB": {"Ni": 2.0}, "chief_couplings": [{"pair": "Ni–Ni", "distance_Å": 5.49, "neighbours": 2, "spins": "parallel", "J_meV": -0.37}, {"pair": "Ni–Ni", "distance_Å": 5.61, "neighbours": 4, "spins": "opposed", "J_meV": -0.49}, {"pair": "Ni–Ni", "distance_Å": 5.65, "neighbours": 4, "spins": "opposed", "J_meV": -0.45}, {"pair": "Ni–Ni", "distance_Å": 5.84, "neighbours": 2, "spins": "parallel", "J_meV": -0.51}, {"pair": "Ni–Ni", "distance_Å": 7.91, "neighbours": 2, "spins": "parallel", "J_meV": 0.01}, {"pair": "Ni–Ni", "distance_Å": 8.02, "neighbours": 2, "spins": "parallel", "J_meV": 0.08}]}, "structure": {"cell": {"a": 5.491, "b": 5.839, "c": 9.589, "beta": 124.41}, "sites": [["Bi", "4e", 0.2409, 0.0483, 0.7507], ["Ni", "2a", 0, 0, 0], ["Sn", "2d", 0.5, 0, 0.5], ["O", "4e", 0.1365, 0.1863, 0.4514], ["O", "4e", 0.2707, 0.6953, 0.4495], ["O", "4e", 0.3621, 0.0346, 0.25]], "relaxed_in": "r²SCAN+U (U = 2.4 eV on Ni)", "starting_structure": "a calculated one from the Alexandria database"}, "ground_state": {"method": "r²SCAN+U", "program": "dft", "energy_above_hull_meV_per_atom": 61, "magnetic_order": "antiferromagnetic"}, "notes_on_the_results": {"notes": ["They are fitted to E = −Σ J e·e over pairs of unit vectors, so a positive J favours parallel spins. There are 6 couplings, out to 8.0 Å, which take in those of longer bonds. The fit has no separate term for one bond within that reach, at 8.02 Å, so its coupling is either missing or taken in by others. The fit misses the energies by 0.01 meV per spin, where those energies span 3.8 meV per spin.", "All of one atom's couplings add up to: Ni +2.18 meV. In such a sum each counts as positive where it favours this order. In the model, parallel spins lie 3.8 meV per spin above this order, with the structure held.", "In the model this order is stable against every small turn, so no spiral, canting or other order lies lower.", "Couplings that oppose this order cancel 45% of those that favour it. The Monte Carlo's figure is sensitive to errors in that share."]}, "run_times": {"this_property": ["r²SCAN+U single point, 16 runs (spin-polarised): from 8 s to 26 s (both of those: 40 atoms, 18 k-points) on 16 vCPUs (AMD EPYC), summing to 5.1 min.", "r²SCAN+U single point (20 atoms, 36 k-points, spin-polarised): 28 s on 4 vCPUs (AMD EPYC).", "UppASD, classical Heisenberg Monte Carlo temperature scan with the model's ground state and spin waves (2 spins and 16 couplings per cell, supercells of some thousands of spins): 25 s on 16 vCPUs (AMD EPYC).", "Together these used 90 vCPU-minutes."]}}